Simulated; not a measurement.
{"subject": "A step of wet etching: the Si–O bond of Si(OSiH₃)₃–OSiH₃, attacked in water by HF₂⁻ with NH₄⁺, with 3 further water molecules", "context": "The cluster is a free molecule that stands for one site of SiO₂, with no lattice to hold it. The etchant is met in buffered HF. Clusters and etchants are crossed systematically, so this needn't be a workable etch, and one step's rate isn't a film's etch rate.", "cluster_smiles": "[SiH3]O[Si:1](O[SiH3])(O[SiH3])[O:2][SiH3]", "etchant_smiles": "[F-:3].F.[NH4+]", "numbered_atoms": "1 is the centre, 2 leaves it, and 3 or an atom like it attacks. Protons on N, O, S and halogens are free to move, so the names are of the starting forms.", "total_charge": 0, "method": {"search": "A learned potential (OrbMol-v2), with a correction for the solvent that we fitted to DFT, searched at random for the complexes, intermediates and saddles, with protons passing directly or by way of the other molecules. It kept only paths on which the named etchant breaks the named bond, though a water may bind the centre too, and which leave the cluster's other bonds whole. So an attack by another of the molecules, on another bond or on a capping group may be faster. Most of that search ran on a quicker network that we taught to copy the potential, which then refined the lowest. All structures are closed shells, so no path by way of radicals, or of the solid's own electrons and holes, was searched.", "structures_and_vibrations": "B3LYP-D4 in PySCF, in a C-PCM continuum of water with SMD's radii (but at least 2 Å for metals), then converged the lowest candidates, followed each saddle downhill to both its ends by relaxations in short steps, and gave the vibrations, by differences of its forces. Its basis is def2-SVP on H to F, and def2-TZVP on heavier atoms without the main groups' f functions, with diffuse functions on N, chalcogens and halogens. Every structure, vibration and energy here is from DFT or beyond. ", "energies": "Final energies are single points by PySCF, in the def2-TZVPD basis with density fitting, in SMD's continuum of water at 25 °C, with SMD18's radii for Br and I and at least 2 Å for each metal. Elements past Kr have def2's scalar-relativistic core potentials, and there is no other relativity, no spin–orbit coupling and no counterpoise correction. The second continuum is C-PCM, with 1.2 times the van der Waals radii (1.32 Å for H, and at least 2.4 Å for metals) and no surface tensions. The values in a vacuum are on the same structures. There most ions with two or more negative charges don't bind their last electrons, which only the basis holds in. CCSD(T) is a composite estimate of its basis limit in a vacuum, with ωB97M-V's solvation energy added: Hartree–Fock in quadruple zeta, MP2's correlation extrapolated from triple and quadruple zeta (both by PySCF), and Psi4's DLPNO-CCSD(T) less its local MP2 in triple zeta, with its normal cut-offs, but for a tight one on pairs and looser ones on triples. The bases are jun-cc-pV(n+d)Z for H, B to F and Al to Cl, cc-pwCVnZ for the d block, and aug-cc-pwCVnZ less its highest diffuse shell for the heavier p block, with core potentials from Cu on. The d block's outer cores and the heavier p block's d shells are correlated, and other cores are frozen. On 14 small reactions of ours, the local approximation was 0.014 eV (0.6% of their mean size) from canonical CCSD(T) on average, and at most 0.04 eV (3%), and bound every complex a little too weakly.", "charges_and_bond_orders": "Charges, Wiberg's bond orders (both in intrinsic atomic orbitals) and frontier levels are ωB97M-V's in SMD. Atoms are numbered by their lines in that point's own structure, and angles are in degrees.", "free_energies": "A free energy adds to each method's energy the zero-point and thermal terms of a rigid rotor and harmonic oscillator, with Grimme's free-rotor entropy for soft modes, at 1 mol/L. Each state is the lowest arrangement that was found for it, with no symmetry number or entropy of conformers, so values are for one bond. Changes of conformer and of hydrogen bonds, the moves of protons away from an intermediate's centre or within the reactants' and products' complexes, and a metal's uptake of water are all taken to be fast.", "barriers_and_rates": "The barrier is the largest rise in free energy along the path, from the separate reactants, their complex, or any intermediate that is reached before that rise's top. B3LYP-D4, with estimated thermal terms, judges which minima off the path are so reached. But where such a minimum seemed deep enough to raise the barrier, and its way in lay within about 30 kJ/mol of that top, ωB97M-V at 25 °C settles it for all methods. Every method's barrier is along the path that is lowest by ωB97M-V, which needn't be its own lowest. Rates are Eyring's, with no tunnelling or recrossing. The continuum is that of pure water at 25 °C at every temperature, which is a rough stand-in for a hot or concentrated bath, and its own entropy is counted in the energy. Bringing molecules together costs a gas's entropy here, so a barrier from the separate reactants probably grows too fast with temperature, by roughly 15 kJ/mol in 100 K, and these rates give no reliable activation energy."}, "known_errors": "These calculations missed their check against measurements, in every method. On 31 measured rates of molecules in water, ωB97M-V's barriers are 13 kJ/mol (17%) off on average, which is over a hundredfold in rate. It orders 49 of 53 clearly different pairs of molecules' rates rightly, but its differences are about as far off as the measured ones are large. Against 19 etch rates of Si, Ge and their compounds, each taken as one site's barrier, it's 27 kJ/mol (30%) off, and orders only 16 of 21 clear pairs rightly, so it doesn't predict selectivities. Its 22 activation energies are 30 kJ/mol (51%) too low on average. No molecule tested an oxidation, fluoride's attack on Si, or any bond of Si or Ge but Si–O, and nothing tested HfO₂, ZrO₂, a low-k film or any III–V compound but AlN. For Si–O bonds, ωB97M-V's barriers are 13 kJ/mol (19%) too high on average for four methylsiloxanes with H₃O⁺ and OH⁻, but 30 (30%) too low against six etch rates of silica. In our own tests, three new searches in place of the one, with an earlier and less thorough way of following them up, moved 102 barriers by 4 kJ/mol (6%) on average, 13 of them by over 10, and by at most 26. Converging and vibrating the structures again in a triple-zeta basis on every atom moved 21 smaller cases' barriers by 1.2 kJ/mol (1.4%) on average, and by at most 4. The forces leave out the grid's response. Adding it, on a finer grid, moved 34 structures' free energies by 0.3 kJ/mol on average (0.4% of a typical barrier), and by at most 3.", "separate_reactants": {"about": "The zero of every level is the cluster alone at 1 mol/L, and the etchant together with its waters at 1 mol/L, each in the continuum. That leaves out the coming together of HF₂⁻ and NH₄⁺ from a dilute bath, whose free energy is +11 kJ/mol by ωB97M-V at 1 mol/L, from three waters round each.", "cluster": {"centre": "Si3", "centre's_charge": 1.95, "centre's_neighbours": [{"atoms": "Si3–O8", "group": "O(Si), which leaves", "length_ang": 1.62, "bond_order": 0.73, "charge": -1.02, "hydrogen_bonds_accepted": 0}, {"atoms": "Si3–O2", "group": "O(Si)", "length_ang": 1.618, "bond_order": 0.73, "charge": -1.01, "hydrogen_bonds_accepted": 0, "angle_from_the_leaving_atom": 110}, {"atoms": "Si3–O4", "group": "O(Si)", "length_ang": 1.62, "bond_order": 0.73, "charge": -1.02, "hydrogen_bonds_accepted": 0, "angle_from_the_leaving_atom": 110}, {"atoms": "Si3–O6", "group": "O(Si)", "length_ang": 1.615, "bond_order": 0.74, "charge": -1.01, "hydrogen_bonds_accepted": 0, "angle_from_the_leaving_atom": 110}], "highest_filled_eV": -11.039, "lowest_empty_eV": 0.713, "imaginary_modes_counted_as_real_per_cm": ["9i"]}, "etchant_with_its_waters": {"molecules": "HF₂⁻ + NH₄⁺ + 3 H₂O", "highest_filled_eV": -11.541}}, "mechanism": "associative: the centre takes a new group, and the bond breaks afterwards", "lowest_path_found": [{"point": "the reactants' complex", "molecules": "Si₅H₁₂O₄ + HF₂⁻ + NH₄⁺ + 3 H₂O", "free_energy_at_25_C_kJ_per_mol": {"ωB97M-V": 35.6, "PBE0-D3(BJ)": 33.1, "r²SCAN-D4": 32.4, "LC-ωPBE-D3(BJ)": 35.1, "ωB97M-V in C-PCM": 42.5}, "energy_without_thermal_terms_by_ωB97M-V_kJ_per_mol": -35.2, "centre": "Si3", "centre's_charge": 1.93, "centre's_neighbours": [{"atoms": "Si3–O8", "group": "O(Si), which leaves", "length_ang": 1.626, "bond_order": 0.72, "charge": -1.0, "hydrogen_bonds_accepted": 1}, {"atoms": "Si3–O2", "group": "O(Si)", "length_ang": 1.615, "bond_order": 0.74, "charge": -1.01, "hydrogen_bonds_accepted": 0, "angle_from_the_leaving_atom": 109}, {"atoms": "Si3–O4", "group": "O(Si)", "length_ang": 1.626, "bond_order": 0.72, "charge": -1.0, "hydrogen_bonds_accepted": 1, "angle_from_the_leaving_atom": 109}, {"atoms": "Si3–O6", "group": "O(Si)", "length_ang": 1.613, "bond_order": 0.74, "charge": -1.01, "hydrogen_bonds_accepted": 0, "angle_from_the_leaving_atom": 109}], "imaginary_modes_counted_as_real_per_cm": ["27i"]}, {"point": "saddle 1", "what": "Between the two ends of its descents, Si3–F11 forms.", "unstable_mode_per_cm": "130i", "that_mode_mostly_changes": ["Si3–F11"], "free_energy_at_25_C_kJ_per_mol": {"ωB97M-V": 55.4, "PBE0-D3(BJ)": 62.4, "r²SCAN-D4": 51.4, "LC-ωPBE-D3(BJ)": 58.0, "ωB97M-V in C-PCM": 64.8}, "energy_without_thermal_terms_by_ωB97M-V_kJ_per_mol": -25.3, "centre": "Si3", "centre's_charge": 1.89, "centre's_neighbours": [{"atoms": "Si3–O8", "group": "O(Si), which leaves", "length_ang": 1.645, "bond_order": 0.69, "charge": -0.99, "hydrogen_bonds_accepted": 1}, {"atoms": "Si3–O2", "group": "O(Si)", "length_ang": 1.637, "bond_order": 0.71, "charge": -1.01, "hydrogen_bonds_accepted": 0, "angle_from_the_leaving_atom": 117}, {"atoms": "Si3–O4", "group": "O(Si)", "length_ang": 1.632, "bond_order": 0.73, "charge": -1.0, "hydrogen_bonds_accepted": 0, "angle_from_the_leaving_atom": 117}, {"atoms": "Si3–O6", "group": "O(Si)", "length_ang": 1.674, "bond_order": 0.64, "charge": -1.02, "hydrogen_bonds_accepted": 0, "angle_from_the_leaving_atom": 99}, {"atoms": "Si3–F11", "group": "F", "length_ang": 2.211, "bond_order": 0.2, "charge": -0.64, "hydrogen_bonds_accepted": 2, "angle_from_the_leaving_atom": 81}]}, {"point": "intermediate 1", "what": "an adduct", "molecules": "Si₅H₁₂O₄F⁻ + HF + NH₄⁺ + 3 H₂O", "free_energy_at_25_C_kJ_per_mol": {"ωB97M-V": 40.3, "PBE0-D3(BJ)": 46.3, "r²SCAN-D4": 35.2, "LC-ωPBE-D3(BJ)": 42.8, "ωB97M-V in C-PCM": 46.0}, "energy_without_thermal_terms_by_ωB97M-V_kJ_per_mol": -41.7, "centre": "Si3", "centre's_charge": 1.88, "centre's_neighbours": [{"atoms": "Si3–O8", "group": "O(Si), which leaves", "length_ang": 1.767, "bond_order": 0.52, "charge": -1.0, "hydrogen_bonds_accepted": 1}, {"atoms": "Si3–O2", "group": "O(Si)", "length_ang": 1.679, "bond_order": 0.65, "charge": -0.99, "hydrogen_bonds_accepted": 1, "angle_from_the_leaving_atom": 91}, {"atoms": "Si3–O4", "group": "O(Si)", "length_ang": 1.658, "bond_order": 0.69, "charge": -1.01, "hydrogen_bonds_accepted": 0, "angle_from_the_leaving_atom": 93}, {"atoms": "Si3–O6", "group": "O(Si)", "length_ang": 1.662, "bond_order": 0.68, "charge": -1.01, "hydrogen_bonds_accepted": 0, "angle_from_the_leaving_atom": 91}, {"atoms": "Si3–F11", "group": "F", "length_ang": 1.769, "bond_order": 0.44, "charge": -0.61, "hydrogen_bonds_accepted": 1, "angle_from_the_leaving_atom": 178}]}, {"point": "saddle 2", "what": "Between the two ends of its descents, Si3–O8 breaks, H28 moves from F11 to O15 and H38 moves from O15 to O8.", "unstable_mode_per_cm": "582i", "that_mode_mostly_changes": ["O15–H38", "O8–H38"], "free_energy_at_25_C_kJ_per_mol": {"ωB97M-V": 60.5, "PBE0-D3(BJ)": 60.6, "r²SCAN-D4": 52.5, "LC-ωPBE-D3(BJ)": 57.3, "ωB97M-V in C-PCM": 69.2}, "energy_without_thermal_terms_by_ωB97M-V_kJ_per_mol": -14.7, "centre": "Si3", "centre's_charge": 1.9, "centre's_neighbours": [{"atoms": "Si3–O8", "group": "OH(Si), which leaves", "length_ang": 1.903, "bond_order": 0.39, "charge": -0.91, "hydrogen_bonds_accepted": 0}, {"atoms": "Si3–O2", "group": "O(Si)", "length_ang": 1.654, "bond_order": 0.68, "charge": -1.0, "hydrogen_bonds_accepted": 0, "angle_from_the_leaving_atom": 85}, {"atoms": "Si3–O4", "group": "O(Si)", "length_ang": 1.661, "bond_order": 0.68, "charge": -1.0, "hydrogen_bonds_accepted": 1, "angle_from_the_leaving_atom": 89}, {"atoms": "Si3–O6", "group": "O(Si)", "length_ang": 1.647, "bond_order": 0.7, "charge": -1.01, "hydrogen_bonds_accepted": 0, "angle_from_the_leaving_atom": 89}, {"atoms": "Si3–F10", "group": "F", "length_ang": 1.697, "bond_order": 0.51, "charge": -0.63, "hydrogen_bonds_accepted": 0, "angle_from_the_leaving_atom": 178}], "other_changing_bonds": [{"atoms": "O8–H38", "length_ang": 1.197, "bond_order": 0.42}, {"atoms": "F11–H28", "length_ang": 1.405, "bond_order": 0.21}, {"atoms": "O15–H28", "length_ang": 1.043, "bond_order": 0.62}, {"atoms": "O15–H38", "length_ang": 1.219, "bond_order": 0.41}]}, {"point": "the products' complex", "molecules": "Si₄H₉O₃F₂⁻ + SiH₄O + NH₄⁺ + 3 H₂O", "free_energy_at_25_C_kJ_per_mol": {"ωB97M-V": 14.3, "PBE0-D3(BJ)": 27.2, "r²SCAN-D4": 15.9, "LC-ωPBE-D3(BJ)": 26.0, "ωB97M-V in C-PCM": 21.9}, "energy_without_thermal_terms_by_ωB97M-V_kJ_per_mol": -71.4, "centre": "Si3", "centre's_charge": 1.92, "centre's_neighbours": [{"atoms": "Si3–O8", "group": "OH(Si), which leaves", "length_ang": 3.733, "bond_order": 0, "charge": -0.9, "hydrogen_bonds_accepted": 1}, {"atoms": "Si3–O2", "group": "O(Si)", "length_ang": 1.657, "bond_order": 0.69, "charge": -1.01, "hydrogen_bonds_accepted": 0}, {"atoms": "Si3–O4", "group": "O(Si)", "length_ang": 1.67, "bond_order": 0.66, "charge": -1.0, "hydrogen_bonds_accepted": 1}, {"atoms": "Si3–O6", "group": "O(Si)", "length_ang": 1.666, "bond_order": 0.68, "charge": -1.0, "hydrogen_bonds_accepted": 1}, {"atoms": "Si3–F10", "group": "F", "length_ang": 1.727, "bond_order": 0.46, "charge": -0.6, "hydrogen_bonds_accepted": 1}, {"atoms": "Si3–F11", "group": "F", "length_ang": 1.737, "bond_order": 0.47, "charge": -0.62, "hydrogen_bonds_accepted": 0}]}], "barrier": {"at_25_C_kJ_per_mol": {"ωB97M-V": 60.5, "PBE0-D3(BJ)": 62.4, "r²SCAN-D4": 52.5, "LC-ωPBE-D3(BJ)": 58.0, "ωB97M-V in C-PCM": 69.2}, "range_over_the_methods_kJ_per_mol": 16.7, "that_range_as_percent_of_ωB97M-V's_barrier": 28, "by_ωB97M-V_it_runs": "from the separate reactants to saddle 2", "its_parts_by_ωB97M-V_kJ_per_mol": {"energy_in_a_vacuum": -31.7, "the_continuum": 17.0, "zero_point_energy": 7.1, "thermal_enthalpy": -5.3, "minus_T_times_entropy": 73.4}, "the_same_rise_by_the_structures'_B3LYP-D4_kJ_per_mol": 69.7}, "rates": [{"celsius": 25, "barrier_by_ωB97M-V_kJ_per_mol": 60.5, "log10_of_the_rate_per_second_with_1_mol_per_L_of_etchant_with_its_parts_together": {"ωB97M-V": 2.2, "PBE0-D3(BJ)": 1.9, "r²SCAN-D4": 3.6, "LC-ωPBE-D3(BJ)": 2.6, "ωB97M-V in C-PCM": 0.7}}, {"celsius": 80, "barrier_by_ωB97M-V_kJ_per_mol": 73.3, "log10_of_the_rate_per_second_with_1_mol_per_L_of_etchant_with_its_parts_together": {"ωB97M-V": 2.0, "PBE0-D3(BJ)": 1.8, "r²SCAN-D4": 3.2, "LC-ωPBE-D3(BJ)": 2.4, "ωB97M-V in C-PCM": 0.7}}], "another_path": {"mechanism": "associative: the centre takes a new group, and the bond breaks afterwards", "points": ["the reactants' complex", "saddle 1", "intermediate 1", {"point": "saddle 3", "what": "Between the two ends of its descents, H28 moves from F11 to O15 and H38 moves from O15 to O8.", "unstable_mode_per_cm": "531i", "that_mode_mostly_changes": ["O15–H38", "O8–H38"], "free_energy_at_25_C_kJ_per_mol": {"ωB97M-V": 62.7, "PBE0-D3(BJ)": 63.7, "r²SCAN-D4": 54.7, "LC-ωPBE-D3(BJ)": 60.8, "ωB97M-V in C-PCM": 70.6}, "energy_without_thermal_terms_by_ωB97M-V_kJ_per_mol": -16.8, "centre": "Si3", "centre's_charge": 1.9, "centre's_neighbours": [{"atoms": "Si3–O8", "group": "OH(Si), which leaves", "length_ang": 1.898, "bond_order": 0.4, "charge": -0.9, "hydrogen_bonds_accepted": 0}, {"atoms": "Si3–O2", "group": "O(Si)", "length_ang": 1.652, "bond_order": 0.68, "charge": -1.0, "hydrogen_bonds_accepted": 0, "angle_from_the_leaving_atom": 86}, {"atoms": "Si3–O4", "group": "O(Si)", "length_ang": 1.657, "bond_order": 0.69, "charge": -0.99, "hydrogen_bonds_accepted": 1, "angle_from_the_leaving_atom": 89}, {"atoms": "Si3–O6", "group": "O(Si)", "length_ang": 1.658, "bond_order": 0.68, "charge": -1.0, "hydrogen_bonds_accepted": 1, "angle_from_the_leaving_atom": 89}, {"atoms": "Si3–F10", "group": "F", "length_ang": 1.694, "bond_order": 0.52, "charge": -0.63, "hydrogen_bonds_accepted": 0, "angle_from_the_leaving_atom": 179}], "other_changing_bonds": [{"atoms": "O8–H38", "length_ang": 1.179, "bond_order": 0.44}, {"atoms": "F11–H28", "length_ang": 1.42, "bond_order": 0.21}, {"atoms": "O15–H28", "length_ang": 1.039, "bond_order": 0.63}, {"atoms": "O15–H38", "length_ang": 1.239, "bond_order": 0.39}]}, {"point": "intermediate 2", "what": "an adduct", "molecules": "Si₅H₁₃O₄F + F⁻ + NH₄⁺ + 3 H₂O", "free_energy_at_25_C_kJ_per_mol": {"ωB97M-V": 49.0, "PBE0-D3(BJ)": 55.7, "r²SCAN-D4": 47.1, "LC-ωPBE-D3(BJ)": 51.0, "ωB97M-V in C-PCM": 55.8}, "energy_without_thermal_terms_by_ωB97M-V_kJ_per_mol": -27.6, "centre": "Si3", "centre's_charge": 1.9, "centre's_neighbours": [{"atoms": "Si3–O8", "group": "OH(Si), which leaves", "length_ang": 1.892, "bond_order": 0.39, "charge": -0.88, "hydrogen_bonds_accepted": 0}, {"atoms": "Si3–O2", "group": "O(Si)", "length_ang": 1.646, "bond_order": 0.7, "charge": -1.01, "hydrogen_bonds_accepted": 0, "angle_from_the_leaving_atom": 89}, {"atoms": "Si3–O4", "group": "O(Si)", "length_ang": 1.65, "bond_order": 0.69, "charge": -1.0, "hydrogen_bonds_accepted": 0, "angle_from_the_leaving_atom": 86}, {"atoms": "Si3–O6", "group": "O(Si)", "length_ang": 1.641, "bond_order": 0.71, "charge": -1.01, "hydrogen_bonds_accepted": 0, "angle_from_the_leaving_atom": 89}, {"atoms": "Si3–F11", "group": "F", "length_ang": 1.719, "bond_order": 0.49, "charge": -0.61, "hydrogen_bonds_accepted": 1, "angle_from_the_leaving_atom": 178}]}, {"point": "saddle 4", "what": "Between the two ends of its descents, Si3–O8 breaks.", "unstable_mode_per_cm": "110i", "that_mode_mostly_changes": ["Si3–O8"], "free_energy_at_25_C_kJ_per_mol": {"ωB97M-V": 52.9, "PBE0-D3(BJ)": 60.0, "r²SCAN-D4": 54.2, "LC-ωPBE-D3(BJ)": 56.4, "ωB97M-V in C-PCM": 58.6}, "energy_without_thermal_terms_by_ωB97M-V_kJ_per_mol": -23.5, "centre": "Si3", "centre's_charge": 1.94, "centre's_neighbours": [{"atoms": "Si3–O8", "group": "OH(Si), which leaves", "length_ang": 2.23, "bond_order": 0.21, "charge": -0.88, "hydrogen_bonds_accepted": 0}, {"atoms": "Si3–O2", "group": "O(Si)", "length_ang": 1.629, "bond_order": 0.71, "charge": -1.0, "hydrogen_bonds_accepted": 0, "angle_from_the_leaving_atom": 80}, {"atoms": "Si3–O4", "group": "O(Si)", "length_ang": 1.636, "bond_order": 0.71, "charge": -1.0, "hydrogen_bonds_accepted": 1, "angle_from_the_leaving_atom": 83}, {"atoms": "Si3–O6", "group": "O(Si)", "length_ang": 1.617, "bond_order": 0.74, "charge": -1.0, "hydrogen_bonds_accepted": 0, "angle_from_the_leaving_atom": 84}, {"atoms": "Si3–F10", "group": "F", "length_ang": 1.654, "bond_order": 0.56, "charge": -0.61, "hydrogen_bonds_accepted": 0, "angle_from_the_leaving_atom": 178}]}, "the products' complex"], "barrier_at_25_C_kJ_per_mol": {"ωB97M-V": 62.7, "PBE0-D3(BJ)": 63.7, "r²SCAN-D4": 54.7, "LC-ωPBE-D3(BJ)": 60.8, "ωB97M-V in C-PCM": 70.6}}, "net_reaction": {"about": "That bond's reaction with the neutral reagent, between separate molecules in the continuum with no explicit water, each at 1 mol/L but for water, which is pure. Against eight measured equilibria, ωB97M-V's net reactions are 28 kJ/mol (109%) too favourable for the four in which HF replaces a borate's OH, and 6 (47%) off on average for the rest. Against the NBS tables (Wagman et al., J. Phys. Chem. Ref. Data 11, Suppl. 2, 1982), ωB97M-V in SMD hydrates a lone HF 14 kJ/mol (43%) too weakly, and a water 4 kJ/mol (16%) too strongly, which by itself makes the side with HF too high.", "smiles": "F + [SiH3]O[Si](O[SiH3])(O[SiH3])O[SiH3] >> F[Si](O[SiH3])(O[SiH3])O[SiH3] + O[SiH3]", "free_energy_at_25_C_kJ_per_mol": {"ωB97M-V": -24.6, "PBE0-D3(BJ)": -21.9, "r²SCAN-D4": -27.3, "LC-ωPBE-D3(BJ)": -19.9, "CCSD(T)": -23.9, "ωB97M-V in C-PCM": -21.8}, "energy_without_thermal_terms_by_ωB97M-V_kJ_per_mol": -20.7}, "starts_in_the_search": 10375, "series": ["Si–OSiH₃, with OH or OSiH₃ on the centre, in which what changes is the number of OSiH₃ groups on the centre", "Si–OSiH₃, with F or OSiH₃ on the centre, in which what changes is the number of OSiH₃ groups on the centre", "Si–OSiH₃, with OSiH₃ or CH₃ on the centre, in which what changes is the number of CH₃ groups on the centre", "Si–OSiH₃, with OSiH₃ or H on the centre, in which what changes is the number of H groups on the centre", "Si(OSiH₃)₃–OSiH₃ with each etchant"], "structures_ang": {"the separate cluster": ["Si -1.192 -1.717 2.276", "O -0.596 -0.362 1.550", "Si -0.119 0.371 0.189", "O 1.457 0.733 0.298", "Si 2.892 0.341 1.013", "O -0.957 1.737 -0.004", "Si -1.911 2.668 -0.976", "O -0.377 -0.610 -1.075", "Si 0.247 -1.410 -2.373", "H -0.313 -2.060 3.416", "H -2.563 -1.438 2.763", "H -1.220 -2.835 1.303", "H 3.979 0.722 0.084", "H 2.938 -1.116 1.281", "H 3.029 1.087 2.286", "H -2.137 1.975 -2.267", "H -3.203 2.896 -0.291", "H -1.230 3.962 -1.209", "H -0.202 -0.740 -3.615", "H 1.728 -1.398 -2.302", "H -0.251 -2.804 -2.345"], "the reactants' complex": ["Si -1.175 -3.163 1.486", "O -0.295 -2.040 0.649", "Si 0.805 -0.861 0.747", "O 1.298 -0.490 -0.758", "Si 1.747 -1.262 -2.162", "O 2.056 -1.326 1.654", "Si 3.661 -1.657 1.838", "O 0.127 0.459 1.410", "Si 0.489 1.630 2.539", "F -0.671 3.720 0.123", "F -2.712 2.883 -0.541", "N -1.576 1.495 -2.646", "O -2.708 0.470 0.649", "O -2.386 -1.036 -1.622", "O 0.957 2.288 -1.546", "H -2.073 -2.474 2.442", "H -0.254 -4.063 2.219", "H -1.966 -3.929 0.499", "H 2.380 -0.247 -3.029", "H 2.703 -2.345 -1.835", "H 0.544 -1.828 -2.813", "H 4.398 -1.205 0.635", "H 4.149 -0.939 3.037", "H 3.830 -3.117 2.017", "H 1.507 2.552 1.991", "H -0.768 2.337 2.852", "H 1.021 0.969 3.754", "H -1.628 3.350 -0.169", "H -2.159 2.084 -2.014", "H -1.779 0.495 -2.428", "H -1.785 1.698 -3.627", "H -0.581 1.715 -2.430", "H -2.777 1.368 0.246", "H -1.805 0.446 1.014", "H -1.668 -1.660 -1.440", "H -2.537 -0.574 -0.758", "H 0.474 2.816 -0.874", "H 1.160 1.442 -1.108"], "saddle 1": ["Si 1.617 -1.958 -0.766", "O 0.557 -0.905 -0.067", "Si -0.787 -0.134 -0.596", "O -2.241 -0.642 -0.055", "Si -3.266 -0.558 1.231", "O -0.840 -0.740 -2.155", "Si -1.929 -1.534 -3.086", "O -0.633 1.464 -0.955", "Si -1.031 2.909 -0.248", "F 2.766 -0.407 3.028", "F -0.661 0.670 1.460", "N 0.149 -1.421 2.941", "O 1.542 1.709 -2.728", "O 3.186 1.587 -0.527", "O 1.854 1.397 1.791", "H 2.275 -1.352 -1.947", "H 0.927 -3.206 -1.173", "H 2.638 -2.276 0.259", "H -3.617 0.838 1.568", "H -4.497 -1.276 0.818", "H -2.702 -1.242 2.418", "H -2.291 -2.846 -2.491", "H -3.169 -0.736 -3.264", "H -1.308 -1.764 -4.413", "H 0.010 3.366 0.696", "H -1.110 3.882 -1.365", "H -2.349 2.835 0.419", "H 1.166 -1.266 3.071", "H 0.689 1.612 -2.256", "H -0.313 -1.476 3.854", "H -0.007 -2.297 2.433", "H -0.233 -0.614 2.383", "H 2.630 1.596 -1.346", "H 1.610 0.913 -3.279", "H 2.301 1.458 0.900", "H 3.782 0.830 -0.633", "H 0.901 1.165 1.622", "H 2.382 0.419 2.457"], "intermediate 1": ["Si 2.908 0.041 1.071", "O 1.670 -0.143 -0.008", "Si 0.312 0.791 -0.328", "O -1.198 0.108 -0.297", "Si -2.671 0.377 0.370", "O 0.504 2.363 -0.834", "Si 0.700 3.121 -2.280", "O 0.210 1.300 1.361", "Si 0.220 2.792 2.043", "F -2.407 -2.881 -0.319", "F 0.439 0.240 -2.004", "N -1.427 -1.713 -2.642", "O -0.500 -3.008 1.069", "O -0.298 -0.966 2.817", "O 1.376 -2.754 -0.844", "H 2.536 -0.409 2.432", "H 3.350 1.454 1.122", "H 4.019 -0.806 0.577", "H -3.704 -0.034 -0.610", "H -2.855 -0.392 1.621", "H -2.850 1.821 0.667", "H 1.944 2.684 -2.960", "H -0.458 2.887 -3.178", "H 0.797 4.573 -1.993", "H 0.046 2.599 3.506", "H -0.888 3.650 1.553", "H 1.502 3.506 1.820", "H 1.577 -1.804 -0.684", "H -1.795 -2.160 -1.775", "H -0.991 -2.423 -3.240", "H -0.730 -0.981 -2.393", "H -2.203 -1.280 -3.154", "H -1.554 -2.922 0.347", "H -0.412 -2.233 1.692", "H -0.104 -0.113 2.354", "H 0.463 -1.112 3.399", "H 2.214 -3.220 -0.704", "H 0.258 -2.952 0.425"], "saddle 2": ["Si -2.108 -3.460 -1.179", "O -1.726 -1.875 -0.938", "Si -0.397 -1.004 -0.479", "O 0.623 -0.362 -1.622", "Si 0.459 0.357 -3.100", "O -0.150 -0.585 1.095", "Si -1.014 -0.035 2.381", "O -1.521 0.518 -0.685", "Si -3.131 0.472 -1.131", "F 0.570 -2.390 -0.326", "F 1.718 2.475 0.773", "N 3.011 0.305 -0.089", "O 2.912 -0.993 2.457", "O 2.209 1.553 3.180", "O -0.513 2.663 -0.216", "H -3.531 -3.497 -1.589", "H -1.272 -4.049 -2.252", "H -1.936 -4.242 0.069", "H -0.686 -0.237 -3.830", "H 0.250 1.817 -2.960", "H 1.715 0.113 -3.846", "H -1.019 1.446 2.429", "H -2.414 -0.520 2.301", "H -0.382 -0.561 3.612", "H -3.306 -0.077 -2.493", "H -3.953 -0.276 -0.157", "H -3.562 1.893 -1.131", "H 0.439 2.576 0.201", "H 2.571 1.221 0.192", "H 3.943 0.453 -0.484", "H 3.070 -0.296 0.761", "H 2.398 -0.140 -0.788", "H 2.587 -0.132 2.823", "H 2.131 -1.567 2.437", "H 1.483 1.755 3.787", "H 1.955 1.958 2.309", "H -0.408 3.144 -1.053", "H -1.014 1.579 -0.459"], "the products' complex": ["Si -2.255 -2.956 -1.022", "O -1.408 -1.551 -0.876", "Si 0.179 -1.153 -0.612", "O 0.708 -0.962 0.961", "Si 1.100 -2.063 2.134", "O 1.252 -0.859 -1.853", "Si 2.239 -1.849 -2.739", "O -2.287 1.236 0.852", "Si -2.960 0.099 1.855", "F -0.261 0.517 -0.651", "F 0.627 -2.832 -0.588", "N 1.687 1.744 1.169", "O 2.217 1.891 -1.656", "O -0.634 3.411 1.157", "O 0.210 3.811 -1.474", "H -2.196 -3.750 0.228", "H -3.665 -2.584 -1.290", "H -1.752 -3.775 -2.152", "H 2.364 -2.767 1.816", "H 1.284 -1.283 3.381", "H 0.010 -3.047 2.327", "H 2.906 -0.979 -3.737", "H 3.272 -2.487 -1.890", "H 1.457 -2.890 -3.447", "H -3.847 -0.825 1.106", "H -3.756 0.856 2.848", "H -1.914 -0.695 2.544", "H -0.915 4.142 1.728", "H -1.595 0.931 0.217", "H 1.317 0.779 1.256", "H 2.428 1.906 1.856", "H 0.909 2.420 1.307", "H 1.477 2.540 -1.706", "H 2.054 1.852 0.198", "H -0.152 3.712 -0.563", "H -1.352 2.738 1.192", "H -0.554 3.703 -2.061", "H 1.804 1.019 -1.815"], "saddle 3": ["Si -2.287 -3.042 -1.811", "O -1.707 -1.555 -1.396", "Si -0.609 -0.931 -0.331", "O 0.945 -0.604 -0.803", "Si 1.635 0.271 -2.027", "O -1.109 -0.434 1.170", "Si -2.465 0.136 1.916", "O -1.123 0.762 -1.017", "Si -2.325 1.019 -2.155", "F -0.155 -2.455 0.254", "F 1.633 2.086 1.676", "N 1.295 -0.276 2.835", "O 3.061 -1.511 0.925", "O 3.938 1.117 0.857", "O -0.318 2.633 0.286", "H -3.311 -2.822 -2.858", "H -1.203 -3.898 -2.352", "H -2.909 -3.708 -0.642", "H 3.003 -0.265 -2.209", "H 0.865 0.098 -3.281", "H 1.717 1.709 -1.689", "H -2.052 0.606 3.258", "H -3.071 1.253 1.155", "H -3.460 -0.955 2.048", "H -1.969 0.416 -3.456", "H -3.637 0.524 -1.687", "H -2.391 2.494 -2.302", "H 0.518 2.397 0.855", "H 1.405 -0.343 3.851", "H 0.354 -0.583 2.554", "H 1.425 0.715 2.494", "H 1.992 -0.874 2.347", "H 3.495 -0.628 0.845", "H 2.323 -1.452 0.288", "H 4.194 1.506 0.008", "H 3.080 1.553 1.103", "H -0.058 3.357 -0.307", "H -0.720 1.682 -0.400"], "intermediate 2": ["Si 2.220 0.580 1.093", "O 0.646 0.121 1.069", "Si -0.873 0.695 0.808", "O -1.248 2.265 1.151", "Si -1.867 3.125 2.414", "O -1.929 -0.307 0.052", "Si -2.940 -0.561 -1.213", "O -0.314 1.345 -0.879", "Si -0.311 2.936 -1.398", "F 0.335 -0.497 -2.199", "F -1.402 0.150 2.350", "N 0.210 -2.740 -0.550", "O -1.032 -2.607 2.049", "O 3.044 -3.019 -0.500", "O 2.941 -1.020 -2.377", "H 3.041 -0.622 1.365", "H 2.630 1.179 -0.200", "H 2.437 1.579 2.170", "H -3.240 2.669 2.738", "H -1.005 2.994 3.613", "H -1.906 4.542 1.987", "H -2.812 0.505 -2.235", "H -4.336 -0.583 -0.711", "H -2.622 -1.876 -1.819", "H -1.682 3.487 -1.435", "H 0.241 2.888 -2.773", "H 0.565 3.763 -0.543", "H 3.113 -2.275 -1.150", "H 0.137 -1.883 -1.135", "H 0.017 0.517 -1.544", "H -0.239 -3.521 -1.039", "H -0.246 -2.616 0.379", "H -1.197 -1.678 2.305", "H -0.431 -2.948 2.728", "H 3.410 -2.662 0.324", "H 1.225 -2.949 -0.424", "H 1.988 -0.762 -2.332", "H 3.430 -0.217 -2.141"], "saddle 4": ["Si -3.415 -3.097 0.580", "O -2.333 -1.875 0.338", "Si -0.957 -1.265 0.962", "O 0.460 -1.657 0.245", "Si 1.064 -1.752 -1.300", "O -0.999 0.127 1.784", "Si -1.678 1.582 2.127", "O -1.180 0.047 -0.827", "Si -2.520 0.040 -1.808", "F -0.804 -2.285 2.255", "F 0.175 2.056 -0.583", "N 2.276 1.578 1.024", "O 2.508 -1.074 2.137", "O 4.075 1.731 -1.197", "O 1.813 2.406 -2.595", "H -4.431 -2.993 -0.491", "H -2.729 -4.408 0.499", "H -4.062 -2.953 1.905", "H 2.191 -2.711 -1.224", "H 0.040 -2.268 -2.233", "H 1.577 -0.442 -1.751", "H -0.597 2.550 2.419", "H -2.513 2.062 1.003", "H -2.533 1.427 3.329", "H -2.613 -1.252 -2.522", "H -3.765 0.282 -1.042", "H -2.347 1.136 -2.795", "H 1.603 1.732 -3.260", "H 2.366 2.308 1.737", "H 2.301 0.645 1.484", "H 1.385 1.719 0.485", "H 3.063 1.653 0.346", "H 2.196 -1.217 3.044", "H 1.824 -1.480 1.570", "H 3.321 1.999 -1.782", "H 4.707 2.464 -1.245", "H 1.145 2.269 -1.870", "H -0.611 0.914 -0.753"]}, "run_times": ["search by a learned potential (OrbMol-v2) plus a model of solvation (38 atoms): 991 s on 32 vCPUs (AMD EPYC).", "convergence of saddles, with the descents to their ends, by B3LYP-D4 in C-PCM water, in PySCF, 4 runs (38 atoms): 1,251 to 3,112 s each on 16 vCPUs (AMD EPYC).", "relaxation of the lowest candidates by B3LYP-D4 in C-PCM water, in PySCF, 4 runs (38 atoms): 795 to 1,163 s each on 16 vCPUs (AMD EPYC).", "vibrations by B3LYP-D4 in C-PCM water, in PySCF, 16 runs (38 atoms): 792 to 1,165 s each on 32 vCPUs (AMD EPYC, Intel Xeon).", "search by a learned potential (OrbMol-v2) plus a model of solvation, 3 runs (17 to 21 atoms): 192 to 483 s each on 16 vCPUs (AMD EPYC).", "relaxation of the lowest candidates by B3LYP-D4 in C-PCM water, in PySCF, 2 runs (17 to 21 atoms): 213 to 409 s each on 8 vCPUs (AMD EPYC).", "vibrations by B3LYP-D4 in C-PCM water, in PySCF, 3 runs (17 to 21 atoms): 161 to 614 s each on 16 vCPUs (AMD EPYC).", "relaxation of the lowest candidates by B3LYP-D4 in C-PCM water, in PySCF, 3 runs (2 to 17 atoms): 12 to 150 s each on 4 vCPUs (AMD EPYC).", "search by a learned potential (OrbMol-v2) plus a model of solvation, 2 runs (2 to 6 atoms): 11 to 18 s each on 4 vCPUs (AMD EPYC).", "vibrations by B3LYP-D4 in C-PCM water, in PySCF, 2 runs (2 to 6 atoms): 7 to 21 s each on 4 vCPUs (AMD EPYC).", "def2-TZVPD single points in PySCF, in four functionals in SMD water, and in ωB97M-V also in C-PCM and a vacuum, 8 runs (38 atoms): 1,328 to 1,764 s each on 8 vCPUs (AMD EPYC).", "def2-TZVPD single points in PySCF, in four functionals in SMD water, and in ωB97M-V also in C-PCM and a vacuum, 5 runs (2 to 21 atoms): 11 to 406 s each on 4 vCPUs (AMD EPYC)."]}